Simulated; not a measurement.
{"property": "core-level binding energies and their shifts (XPS)", "surface": "Ru(0001), with a quarter layer of O in hcp hollows (2×2)", "species": "Si2Cl6 (hexachlorodisilane), after a reaction on the surface. It is split into Cl4Si2 (bonded to the surface's O and Ru) and 2 × Cl (bonded to the surface's Ru). Within the adsorbate 2 Si–Cl bonds opened. Within the slab 1 Ru–O bond opened.", "structure_from": "r²SCAN+rVV10 in our DFT code relaxed it, after a search with a learned potential. That search was for the whole adsorbate and met this product on the way, so other products may lie lower, and the barrier to it wasn't calculated. In that functional it lies at -4.05 eV from the clean slab and the free adsorbate.", "series": ["Core levels of the products of the adsorption of Si2Cl6 on metals with adsorbed O, changing the metal, with its usual cover of O", "Core levels of the products of the adsorption of Si2Cl6 on the metals, nitrides and oxides that meet in selective deposition, changing the surface", "Core levels of the products of the adsorption of Si2Cl6 on Ru(0001), changing how the surface is ended"], "slab": "The slab was cut from the bulk crystal, with 4 atomic layers. The lowest 2 are held at the bulk's places. Here its cell has 64 Ru, 4 O, 2 Si and 6 Cl in all, on 1.01 nm², which makes 0.99 of the added species per nm².", "definition": "A binding energy is the energy that takes one electron out of that atom's core shell, with the other electrons relaxed and the nuclei held, as in the main line of an X-ray photoelectron spectrum (XPS). It counts from the Fermi level. For a shift from a gas, the clean face's work function is added. A shift is this line less the other, so that a positive one is a higher binding energy. Its initial-state part is the change in the depth of the shell's Kohn–Sham level without a hole, and its final-state part is the rest, which is negative where the hole is better screened. Satellites, multiplets and vibrations are left out.", "method": "Plane-wave PAW DFT in VASP 6.6.1, in r²SCAN, RPBE and PBEsol, all on that one structure, with a cutoff of 450 eV, real-space projectors, Gaussian smearing of 0.15 eV, a shifted 3×3 mesh, and the Coulomb kernel cut off across the vacuum. The PAW files are Ru, O, Si_GW and Cl_GW. Each energy is the difference of two self-consistent total energies, with and without the hole (ΔSCF). The hole is spherical and has no spin, and the rest of the core is frozen. The runs have no spin. The electron goes to the Fermi level. Our own classical correction, for a charge and its mirror image with the calculated dipole, takes out the repulsion of the hole's periodic images. Charges are Bader's, from critic2, and count the hole's own. They're only a rough guide to a shift, since a hole makes its atom's basin swell, and the border between two atoms of one element moves easily. So a species' gain of Bader electrons overstates what the hole draws from the slab, most of all where its atom is bonded to the surface. A bond here is a distance within about 0.4 Å of the sum of two covalent radii.", "scale": "The calculation gives only differences, so each functional is made to match one measured line of each element, which no shift depends on: Si 2p3/2 at 107.1 eV in SiH4 gas (our estimate from the 107.3 eV that Ozaki et al., 2016 give for Si 2p, which we take for the doublet's centre); Cl 2p3/2 at 207.39 eV in HCl gas (as given by Beach, 1985); Ru 3d5/2 at 280 eV from the Fermi level in ruthenium (as given by the X-Ray Data Booklet); O 1s at 539.9 eV in H2O gas (as given by Ozaki et al., 2016).", "known_errors": "Our lab check was on faces of metals, clean and with atoms or small molecules. r²SCAN missed 19 measured shifts of the substrate's own top atoms by 0.07 eV on average, or 20% of their mean size (RPBE by 0.06 eV and PBEsol by 0.06 eV), and by 0.1 at most, and had the right sign in 15 of the 15 of 0.2 eV or more. It missed 34 binding energies by 0.20 eV on average, or 0.05% (RPBE by 0.26 eV and PBEsol by 0.27 eV), and by 0.7 at most. In a change of those from one species or surface to another it missed by 0.29 eV, or 23% of the changes' mean size. That met our own marks. It had no case like this one, with such a species on this sort of substrate, so these values' errors may be larger. On the molecules by which we chose the PAW files, r²SCAN's shifts differed on average from those of all-electron PySCF, whose whole core relaxes, by 0.18 eV for Si (7%; 6 molecules; 0.11 eV in the final-state part alone), 0.09 eV for Cl (3%; 7 molecules; 0.03 eV in the final-state part alone), 0.34 eV for Ru (5%; 3 molecules; 0.07 eV in the final-state part alone) and 0.03 eV for O (2%; 8 molecules; 0.05 eV in the final-state part alone). In tests on Al, Cu or Ru, a line moved by 0.02 eV on average and 0.07 at most with the holes twice as far apart, at the same coverage (6 holes, in PBEsol); by 0.01 eV on average and 0.02 at most with a finer k-mesh (6 holes, in PBEsol); by 0.04 eV on average and 0.14 at most with a cutoff of 600 eV and exact projectors (6 holes, in r²SCAN). At the top of a tall species the holes' distance moved one by 0.11 eV. No thicker slab of a metal was tested. No shift of a surface species from a free molecule was checked against measurements, and such a one also has the error of the face's vacuum level. The lines are for this coverage, and include the field of the species in the other cells. In three PBEsol tests outside metals, a quarter of the coverage moved a line by 0.14 to 0.37 eV, or 14 to 27% of the species' change to the vacuum level. A line also depends on its structure: bonds 0.02 Å shorter moved one molecule's Hf 4f by 0.22 eV.", "substrate": {"about": "Its own lines are of a hole in a supercell of 96 atoms of the bulk crystal, at the slab's calculated lattice. The scales' crystals have lattices of their own, so even a pure metal's line can differ a little from the one that sets its scale.", "binding_energy_eV": {"Ru 3d5/2": {"r²SCAN": 279.99, "RPBE": 280.0, "PBEsol": 279.99}}, "clean_face's_work_function_eV": {"r²SCAN": 5.21, "RPBE": 5.02, "PBEsol": 5.3}, "work_function_with_the_species_in_r²SCAN_eV": 5.27}, "lines": [{"line": "Si 2p3/2", "atom": "Si1", "which_is": "Si in Cl4Si2, bonded to 2 Cl and Si, and to 2 Ru of the surface", "atoms_like_it_with_itself": 1, "bond_lengths_ang": {"Cl": [2.07, 2.21], "Si": [2.35], "surface Ru": [2.36, 2.67]}, "height_over_the_clean_face's_outermost_heavy_atom_ang": 1.0, "binding_energy_eV": {"r²SCAN": 100.59, "RPBE": 100.59, "PBEsol": 100.65}, "shifts": [{"from": "free Si2Cl6's Si bonded to 3 Cl and Si", "eV": {"r²SCAN": -3.38, "RPBE": -3.34, "PBEsol": -3.1}, "initial-state_part_in_r²SCAN_eV": -0.72, "final-state_part_in_r²SCAN_eV": -2.66}], "in_r²SCAN": {"bader_charge_without_and_with_the_hole_e": [1.55, 0.41], "species'_gain_of_bader_electrons_with_the_hole": 1.15, "correction_for_the_hole's_images_already_included_eV": -0.01}}, {"line": "Cl 2p3/2", "atom": "Cl2", "which_is": "Cl, bonded to 3 Ru of the surface", "atoms_like_it_with_itself": 2, "bond_lengths_ang": {"surface Ru": [2.44, 2.48, 2.57]}, "height_over_the_clean_face's_outermost_heavy_atom_ang": 0.8, "binding_energy_eV": {"r²SCAN": 198.53, "RPBE": 198.61, "PBEsol": 198.69}, "shifts": [{"from": "free Si2Cl6's Cl bonded to Si", "eV": {"r²SCAN": -2.72, "RPBE": -2.7, "PBEsol": -2.43}, "initial-state_part_in_r²SCAN_eV": 0.45, "final-state_part_in_r²SCAN_eV": -3.17}], "in_r²SCAN": {"bader_charge_without_and_with_the_hole_e": [-0.42, 0.01], "species'_gain_of_bader_electrons_with_the_hole": 0.65, "range_of_the_like_atoms'_initial-state_shifts_from_this_one_eV": [0.0, 0.08], "correction_for_the_hole's_images_already_included_eV": 0.0}}, {"line": "Si 2p3/2", "atom": "Si3", "which_is": "Si in Cl4Si2, bonded to 2 Cl and Si, and to O of the surface", "atoms_like_it_with_itself": 1, "bond_lengths_ang": {"Cl": [2.04, 2.13], "Si": [2.35], "surface O": [1.62]}, "height_over_the_clean_face's_outermost_heavy_atom_ang": 1.6, "binding_energy_eV": {"r²SCAN": 101.4, "RPBE": 101.31, "PBEsol": 101.33}, "shifts": [{"from": "free Si2Cl6's Si bonded to 3 Cl and Si", "eV": {"r²SCAN": -2.57, "RPBE": -2.62, "PBEsol": -2.41}, "initial-state_part_in_r²SCAN_eV": -0.36, "final-state_part_in_r²SCAN_eV": -2.21}], "in_r²SCAN": {"bader_charge_without_and_with_the_hole_e": [2.04, 1.5], "species'_gain_of_bader_electrons_with_the_hole": 0.87, "correction_for_the_hole's_images_already_included_eV": -0.02}}, {"line": "Cl 2p3/2", "atom": "Cl4", "which_is": "Cl in Cl4Si2, bonded to Si, and to Ru of the surface", "atoms_like_it_with_itself": 1, "bond_lengths_ang": {"Si": [2.21], "surface Ru": [2.53]}, "height_over_the_clean_face's_outermost_heavy_atom_ang": 1.3, "binding_energy_eV": {"r²SCAN": 198.85, "RPBE": 198.87, "PBEsol": 198.91}, "shifts": [{"from": "free Si2Cl6's Cl bonded to Si", "eV": {"r²SCAN": -2.4, "RPBE": -2.44, "PBEsol": -2.21}, "initial-state_part_in_r²SCAN_eV": 0.32, "final-state_part_in_r²SCAN_eV": -2.72}], "in_r²SCAN": {"bader_charge_without_and_with_the_hole_e": [-0.64, -0.06], "species'_gain_of_bader_electrons_with_the_hole": 0.7, "correction_for_the_hole's_images_already_included_eV": -0.01}}, {"line": "Cl 2p3/2", "atom": "Cl5", "which_is": "Cl in Cl4Si2, bonded to Si, and to Ru of the surface", "atoms_like_it_with_itself": 1, "bond_lengths_ang": {"Si": [2.13], "surface Ru": [2.55]}, "height_over_the_clean_face's_outermost_heavy_atom_ang": 1.3, "binding_energy_eV": {"r²SCAN": 199.51, "RPBE": 199.49, "PBEsol": 199.5}, "shifts": [{"from": "free Si2Cl6's Cl bonded to Si", "eV": {"r²SCAN": -1.74, "RPBE": -1.82, "PBEsol": -1.62}, "initial-state_part_in_r²SCAN_eV": 0.71, "final-state_part_in_r²SCAN_eV": -2.45}], "in_r²SCAN": {"bader_charge_without_and_with_the_hole_e": [-0.68, -0.08], "species'_gain_of_bader_electrons_with_the_hole": 0.59, "correction_for_the_hole's_images_already_included_eV": -0.02}}, {"line": "Cl 2p3/2", "atom": "Cl6", "which_is": "Cl in Cl4Si2, bonded to Si", "atoms_like_it_with_itself": 2, "bond_lengths_ang": {"Si": [2.07]}, "height_over_the_clean_face's_outermost_heavy_atom_ang": 2.6, "binding_energy_eV": {"r²SCAN": 198.73, "RPBE": 198.75, "PBEsol": 198.76}, "shifts": [{"from": "free Si2Cl6's Cl bonded to Si", "eV": {"r²SCAN": -2.52, "RPBE": -2.56, "PBEsol": -2.36}, "initial-state_part_in_r²SCAN_eV": -0.37, "final-state_part_in_r²SCAN_eV": -2.15}], "in_r²SCAN": {"bader_charge_without_and_with_the_hole_e": [-0.73, -0.05], "species'_gain_of_bader_electrons_with_the_hole": 0.78, "range_of_the_like_atoms'_initial-state_shifts_from_this_one_eV": [0.0, 0.32], "correction_for_the_hole's_images_already_included_eV": -0.06}}, {"line": "Ru 3d5/2", "atom": "Ru7", "which_is": "surface Ru bonded to O and 9 Ru, and to Cl of the species", "atoms_like_it_with_itself": 4, "bond_lengths_ang": {"O": [2.0], "Ru": "2.57 to 2.86", "species Cl": [2.48]}, "height_over_the_clean_face's_outermost_heavy_atom_ang": -1.1, "binding_energy_eV": {"r²SCAN": 280.19, "RPBE": 280.18, "PBEsol": 280.19}, "shifts": [{"from": "the substrate's own line", "eV": {"r²SCAN": 0.2, "RPBE": 0.18, "PBEsol": 0.2}, "initial-state_part_in_r²SCAN_eV": 0.26, "final-state_part_in_r²SCAN_eV": -0.06}], "in_r²SCAN": {"bader_charge_without_and_with_the_hole_e": [0.36, 0.04], "correction_for_the_hole's_images_already_included_eV": 0.0}}, {"line": "O 1s", "atom": "O8", "which_is": "surface O bonded to 2 Ru, and to Si of the species", "atoms_like_it_with_itself": 1, "bond_lengths_ang": {"Ru": [2.11, 2.3], "species Si": [1.62]}, "height_over_the_clean_face's_outermost_heavy_atom_ang": 0.5, "binding_energy_eV": {"r²SCAN": 530.54, "RPBE": 530.53, "PBEsol": 530.73}, "in_r²SCAN": {"bader_charge_without_and_with_the_hole_e": [-1.35, -0.88], "correction_for_the_hole's_images_already_included_eV": -0.01}}, {"line": "Ru 3d5/2", "atom": "Ru9", "which_is": "surface Ru bonded to 9 Ru, and to Cl of the species", "atoms_like_it_with_itself": 4, "bond_lengths_ang": {"Ru": "2.58 to 2.72", "species Cl": [2.53]}, "height_over_the_clean_face's_outermost_heavy_atom_ang": -1.2, "binding_energy_eV": {"r²SCAN": 279.65, "RPBE": 279.68, "PBEsol": 279.71}, "shifts": [{"from": "the substrate's own line", "eV": {"r²SCAN": -0.35, "RPBE": -0.32, "PBEsol": -0.29}, "initial-state_part_in_r²SCAN_eV": -0.3, "final-state_part_in_r²SCAN_eV": -0.05}], "in_r²SCAN": {"bader_charge_without_and_with_the_hole_e": [0.11, -0.18], "range_of_the_like_atoms'_initial-state_shifts_from_this_one_eV": [-0.09, 0.18], "correction_for_the_hole's_images_already_included_eV": 0.0}}, {"line": "Ru 3d5/2", "atom": "Ru10", "which_is": "surface Ru bonded to O and 9 Ru, and to Si of the species", "atoms_like_it_with_itself": 2, "bond_lengths_ang": {"O": [2.3], "Ru": "2.58 to 2.71", "species Si": [2.67]}, "height_over_the_clean_face's_outermost_heavy_atom_ang": -1.2, "binding_energy_eV": {"r²SCAN": 279.74, "RPBE": 279.76, "PBEsol": 279.77}, "shifts": [{"from": "the substrate's own line", "eV": {"r²SCAN": -0.26, "RPBE": -0.23, "PBEsol": -0.22}, "initial-state_part_in_r²SCAN_eV": -0.22, "final-state_part_in_r²SCAN_eV": -0.04}], "in_r²SCAN": {"bader_charge_without_and_with_the_hole_e": [0.06, -0.23], "range_of_the_like_atoms'_initial-state_shifts_from_this_one_eV": [0.0, 0.19], "correction_for_the_hole's_images_already_included_eV": 0.0}}], "agreement_of_the_functionals": {"shifts_whose_sign_they_agree_on": 9, "shifts_whose_sign_they_disagree_on": 0, "their_mean_span": "0.17 eV, or 9% of the shifts' mean size"}, "clean_face's_top_atoms'_binding_energies_in_r²SCAN_eV": ["O bonded to 3 Ru, 0.0 Å deep: 530.12", "Ru bonded to O and 9 Ru, 1.1 Å deep: 280.10", "Ru bonded to 9 Ru, 1.2 Å deep: 279.49", "Ru bonded to 12 Ru, 3.2 Å deep: 280.20"], "structure": {"about": "In Å, with z along the outward normal. The atoms with lines are numbered, and the rest of the species and the slab's nearest atoms follow.", "cell_ang": [[10.788, 0.0, 0.0], [-5.394, 9.343, 0.0], [0.0, 0.0, 21.0]], "atoms": ["Si1 0.00 0.00 0.00", "Cl2 4.88 0.54 -0.17", "Si3 0.85 2.10 0.61", "Cl4 1.92 -1.05 0.35", "Cl5 -0.58 3.66 0.36", "Cl6 -1.17 -0.55 1.62", "Ru7 4.82 -0.97 -2.13", "O8 1.99 2.39 -0.50", "Ru9 2.13 -1.03 -2.17", "Ru10 0.81 1.33 -2.17", "Cl 1.54 2.31 2.51", "Cl -3.28 -2.53 -0.19", "O 4.74 -2.64 -1.03", "Ru 2.15 3.64 -2.19", "Ru -0.55 -0.97 -2.08", "Ru 6.15 1.27 -2.12", "Ru -4.54 -3.42 -2.11", "Ru -3.24 -1.07 -2.19", "Ru -1.95 -3.42 -2.10", "Ru 3.52 1.30 -2.21", "Ru -0.55 3.62 -2.19", "Ru 3.50 -0.27 -4.23", "Ru 2.15 2.07 -4.25", "Ru 6.17 -0.26 -4.21", "Ru 0.77 -0.26 -4.22", "Ru -0.56 2.04 -4.23", "Ru 2.14 -2.62 -4.21", "Ru -1.85 1.25 -2.14", "Ru 4.84 -2.61 -4.24", "Ru 0.89 -3.45 -2.15", "Ru 3.38 -3.44 -2.16", "O -0.46 -2.69 -0.99", "O -3.20 2.10 -0.99", "Ru 4.82 3.63 -2.23"]}, "run_times": ["the ground state of a slab in VASP, in PBEsol and then RPBE and then r²SCAN (76 atoms): 2,303 s on 16 vCPUs (AMD EPYC).", "a core hole of a slab in VASP, in PBEsol and then RPBE and then r²SCAN, 10 runs (76 atoms): 1,264 to 2,649 s each on 16 vCPUs (AMD EPYC, Intel Xeon)."]}